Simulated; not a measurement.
{"formula": "SnTe5", "space_group": "C2/m", "property": "optical response and colour of a metal", "method": {"name": "r²SCAN+rVV10", "program": "dft", "known_error": "In our tests on 21 metals, its reflectance near 633 nm missed the measured one by 4 percentage points in the median, but by 19 to 28 in copper, TiN and AuAl₂, and in an earlier test by 38 in VN."}, "notes": ["The spectrum is that of independent particles, without local fields or spin–orbit coupling. The free electrons' damping isn't calculated, but taken as 0.1 eV. The transitions between bands are smeared by 0.1 eV, and their lifetimes, which would smooth peaks and dips, are left out.", "A reflectance is a flat surface's at normal incidence, and the colour is that of its mirror reflection in daylight. They and ε are means over polarisations. The film is free-standing and has that mean ε, and the sunlight is AM1.5G. The sphere is far smaller than the wavelength, and a value for a range is a mean over photon energy.", "Local fields would change ε most for light polarised perpendicular to its layers.", "The lowest plasmon is taken as the first energy at which ε₁ rises through zero with an ε₂ under 2, or under 5 if that zero is sharp. The strongest peak of energy loss can lie far higher. Over 8 eV ε₁ often grazes zero, so the plasmon can be many eV wide, and another zero could have counted. Its energy hasn't been tested against measurement."], "caution": "The crystal's structure or ground state is in some doubt; see the notes after the results.", "structure": {"cell": {"a": 13.623, "b": 4.165, "c": 7.114, "beta": 100.37}, "sites": [["Sn", "2a", 0, 0, 0], ["Te", "2d", 0, 0.5, 0.5], ["Te", "4i", 0.1359, 0, 0.3772], ["Te", "4i", 0.3666, 0, 0.1132]], "relaxed_in": "r²SCAN+rVV10", "starting_structure": "a calculated one from the Open Quantum Materials Database"}, "values": {"unscreened_plasma_energy_of_free_electrons_eV": 1.7, "least_unscreened_plasma_energy_over_polarisations_eV": 1.57, "polarisation_of_plasmon_and_onset": "in the direction in which the crystal conducts best", "lowest_plasmon_eV": 16.51, "interband_onset_eV": null, "reflectance_percent": {"450 nm": 64, "550 nm": 54, "633 nm": 55, "650 nm": 55}, "permittivity_at_633_nm": {"ε1": 16, "ε2": 28}, "interband_ε2": {"0.5 eV": 2.7, "0.75 eV": 10, "1 eV": 29, "1.25 eV": 24, "1.5 eV": 14, "2 eV": 28, "3 eV": 21, "5 eV": 6.5}, "colour_CIELAB": {"L*": 79, "a*": 2, "b*": -7, "C*": 8}, "sunlight_absorbed_by_an_opaque_piece_percent": 46, "daylight_through_a_10_nm_film_percent": 15, "width_of_hyperbolic_range_eV": 0.0, "absorption_of_a_small_sphere_in_water_um2_per_um3": {"400 to 700 nm": 8.3, "700 to 1350 nm": 3.2}, "mean_interband_ε2_from_800_to_2500_nm": 18}, "ground_state": {"method": "r²SCAN+rVV10", "program": "dft", "energy_above_hull_meV_per_atom": 60, "magnetic_order": "none"}, "notes_on_the_results": {"notes": ["The free electrons' plasma energy is 1.70 eV (1.8 along b, 1.7 at 47° from a and 1.6 at 37° from c). The plasmon is given for light polarised in the direction in which the crystal conducts best. That polarisation's ε₁ first rises through zero at 0.31 eV, but with an ε₂ of 13 that is too damped to count as a plasmon. The lowest zero that is sharp, or has little loss, is the plasmon at 16.51 eV.", "Up to 8 eV, the mean ε₂ of the transitions between bands has local peaks of 30 at 1.1 eV and 34 at 2.6 eV. For light polarised in the direction in which the crystal conducts best, the ε₂ of the transitions between bands is already over 1 at 0.3 eV, the lowest energy that is looked at, so no onset is given. A clear window, in which it stays under 1 just above the plasmon, is looked for only where the plasmon lies under 5 eV.", "At 633 nm, depending on the polarisation, the reflectance runs from 53 to 56%, a contrast of 3 points.", "Between 0.5 and 5 eV, a small sphere of it in water absorbs with its most prominent peak at 3.92 eV, where its cross-section for each volume is 50 μm² per μm³ and ε is −2.6 + 6.7i for the polarisation that absorbs most. By 5 eV that cross-section has risen further, to 83. The sphere's plasmon needs ε₁ near −3.5 and a small ε₂.", "From 2.57 eV to 2.65 eV, ε₁ is negative for one polarisation and positive for another. But to count as hyperbolic it has to be larger in size than ε₂ in both, and no such range is 0.05 eV wide. Within that stretch it comes nearest at 2.60 eV, where ε is −2.9 + 33i along b and 3.5 + 36i at 14° from a.", "The remaining notes are on the crystal's structure and ground state.", "The crystal's relaxation began in space group P-1 with 6 atoms in the primitive cell, and ended within 0.03 Å of the higher symmetry of space group C2/m.", "Another structure of this formula, one from Alexandria in space group P2/m, lies 17 meV per atom below the crystal."]}, "run_times": {"this_property": ["r²SCAN+rVV10 single point with independent-particle optics (6 atoms, 324 k-points, 162-point k-mesh for the optics, 102 bands, k·p interpolation between the k-points): 46 s on 16 vCPUs (AMD EPYC)."]}}